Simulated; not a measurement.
{"material": "amorphous SiO₂/largely crystalline HfO₂ with an oxide layer of 50% Ba and 50% Po", "family": "dipole layers between amorphous silica and largely crystalline hafnia", "design": {"dopant": "Ba", "codopant": "Po", "share": 50}, "added_cations_1e14_per_cm2": {"Ba": 3.63, "Po": 3.63}, "method": "Learned potentials made this structure. NEP89 quenched the two films, and PET-MAD relaxed them, and then, with every mass set to 25 u, melted the middle of the stack at 5000 K, held it at 3200 K for 4.5 ps, cooled it to 1400 K in 9 ps and then to 100 K, and relaxed it. r²SCAN at 500 eV (PAW, Γ point, dipole correction) then relaxed it for up to 12 steps, towards 0.12 eV/Å. Atoms tagged 0 stayed where the potentials put them, and those tagged 2 moved as one body. The undoped stacks' and crystalline oxides' values were calculated beforehand in the DFT code, with the same PAW files. A threshold shift is the vacuum step of a blank, which is the same stack with a layer of HfO₂, less this stack's.", "check_against_measurements": "This method missed its check: for six elements, differences between mean shifts were 0.32 V off, where 0.25 was allowed and predicting no change gives 0.44. That supports a large change's direction, and not its size. The other quantities are unchecked. No measured shift was compared for Ba. No measured shift was compared for Po.", "limits": "There is no silicon channel, gate metal or fixed charge, and the layer was put at the interface by hand. The potentials have no explicit long-range electrostatics. PET-MAD's energies favour large dipoles more than r²SCAN's do, so it probably exaggerates differences between layers. The slab's free faces can set its gap. The melt's height is fixed by an assumed volume for each oxide, which the added thickness mostly repeats.", "note": "This is one small glass. Its step scatters from glass to glass by 0.6 to 1.2 V, depending on the layer, so only the mean of many is a prediction. A state's shares are as the DFT code divides it among the atoms, and another division would give other shares.", "zero_of_the_shifts": "The blank only adds HfO₂ to HfO₂, which should shift nothing, yet its vacuum step lies 0.26 ± 0.05 V from that of the stack with no layer, for an unknown cause. So the zero of these shifts is unsure by about that much, and those from the blank were mostly more negative than the measured ones.", "threshold_shift_of_all_cells_V": {"mean": -1.152, "standard_error": 0.073, "cells": 127, "mean_from_the_stack_with_no_layer": -0.888}, "r2SCAN": {"vacuum_step_hafnia_less_silica_eV": -0.224, "slab_gap_eV": 3.155, "highest_filled_state_shares": {"O": 0.95, "Si": 0.0, "Hf": 0.05, "Po": 0.0, "Ba": 0.0}, "lowest_empty_state_shares": {"O": 0.47, "Si": 0.0, "Hf": 0.08, "Po": 0.42, "Ba": 0.02}, "threshold_shift_V": -1.276, "largest_force_left_eV_per_angstrom": 1.003, "dopants": {"Ba": {"effective_coordination_number": 6.08, "oxygen_bond_angstrom": 2.745, "share_of_its_oxygens_on_Si": 0.31, "share_of_its_oxygens_on_Hf": 0.65}, "Po": {"effective_coordination_number": 3.42, "oxygen_bond_angstrom": 2.048, "share_of_its_oxygens_on_Si": 0.2, "share_of_its_oxygens_on_Hf": 0.73}}, "Si_O_Si_bridges": 45, "oxygens_on_one_Si": 6, "O_O_bonds": 0}, "structure_from_the_learned_potentials": {"cell_angstrom": [10.5, 10.5, 30.0], "elements": "O Si O O O O Si O O O Si O O O Si O O Si O Si O Si O O O Si O Si Si O Si Si O O O O Si O O O O O Si O O O O O Si Si Si Si O O O O O O O O Si O O Si Si Si O O Si O Si O O Hf O Hf Hf Hf Hf O Hf O Hf Hf O O Hf O Hf O Hf O Hf O O Hf O O O Hf O Hf O O O O O O O O O O Hf O O O O O O O O O O O Hf Hf Hf O Hf O O Hf O O O O Hf O Hf O Hf O O O Po Po O O O O Po Ba O O O O Ba Ba O O O Ba O Po", "tags": "01010000100110100100010101110100001000111101111011010101101111101001001111221122122112121211222211111221222112212122211112221221111212111222212111111111111111111111", "positions_angstrom": [[2.121, 7.28, 5.285], [7.065, 8.773, 9.772], [10.264, 1.556, 8.02], [2.49, 8.573, 16.644], [2.691, 8.242, 7.775], [8.355, 8.876, 6.84], [4.831, 10.38, 6.169], [0.05, 10.174, 6.06], [7.239, 0.33, 12.342], [6.27, 8.581, 8.408], [0.687, 0.964, 6.797], [2.793, 9.126, 11.424], [1.082, 2.463, 10.165], [10.127, 7.461, 5.656], [1.966, 7.732, 11.416], [0.096, 8.623, 8.072], [5.405, 4.219, 6.435], [5.694, 4.933, 10.094], [1.073, 3.748, 7.625], [0.381, 2.865, 8.78], [3.674, 9.359, 5.591], [8.382, 3.558, 10.247], [3.021, 3.514, 5.762], [8.057, 7.449, 9.805], [0.8, 4.905, 5.302], [4.38, 4.388, 14.903], [0.802, 0.16, 15.607], [5.923, 9.851, 12.362], [0.868, 6.426, 5.869], [6.812, 3.756, 9.861], [1.425, 3.586, 6.05], [3.498, 0.993, 8.392], [4.831, 1.484, 5.695], [4.603, 10.494, 7.762], [7.826, 10.213, 9.801], [6.742, 6.724, 6.678], [9.913, 8.779, 6.61], [4.023, 2.496, 7.994], [3.348, 0.749, 9.935], [2.067, 3.908, 11.986], [9.597, 9.993, 11.63], [8.519, 2.059, 10.887], [6.857, 8.356, 6.922], [4.287, 4.51, 10.741], [2.843, 6.475, 11.958], [9.505, 3.712, 9.123], [6.404, 6.001, 11.143], [1.055, 6.288, 7.488], [3.317, 4.891, 11.984], [7.99, 6.432, 11.076], [1.317, 7.613, 8.378], [9.704, 8.608, 12.532], [0.813, 2.128, 5.647], [0.703, 7.985, 12.404], [2.126, 0.716, 7.539], [4.629, 0.326, 12.151], [2.175, 1.18, 12.2], [6.137, 9.443, 5.926], [8.365, 10.098, 16.168], [1.428, 7.337, 9.951], [3.193, 0.201, 11.419], [10.451, 2.486, 12.732], [4.216, 4.718, 13.291], [5.452, 5.758, 7.049], [8.35, 0.463, 11.146], [3.242, 7.932, 6.257], [4.287, 6.706, 6.442], [6.096, 8.816, 11.096], [4.372, 2.923, 6.451], [5.309, 5.519, 8.655], [1.242, 2.512, 11.824], [8.698, 4.928, 11.189], [5.214, 1.907, 19.965], [6.115, 3.512, 20.459], [2.644, 3.456, 22.694], [4.395, 4.87, 23.179], [4.76, 0.228, 18.954], [9.652, 3.873, 20.529], [4.394, 10.118, 23.193], [6.149, 5.982, 22.899], [2.702, 8.799, 20.532], [9.643, 3.453, 22.698], [0.894, 4.868, 23.179], [2.791, 4.999, 20.229], [2.318, 3.06, 19.61], [2.644, 0.73, 22.897], [10.117, 6.853, 18.323], [4.393, 8.744, 24.665], [1.059, 9.737, 17.591], [7.89, 3.495, 24.652], [9.606, 9.137, 20.56], [10.226, 8.288, 16.872], [9.645, 2.202, 24.281], [2.644, 8.704, 22.709], [4.391, 3.498, 24.65], [0.895, 10.116, 23.193], [9.374, 9.07, 14.034], [4.364, 8.493, 18.793], [5.92, 4.901, 15.162], [3.708, 7.221, 17.457], [6.282, 4.986, 18.891], [7.896, 4.868, 23.183], [0.894, 6.302, 24.71], [5.674, 9.17, 13.783], [4.395, 1.059, 24.71], [6.142, 3.458, 22.695], [6.142, 8.706, 22.71], [8.227, 6.678, 17.306], [7.856, 4.521, 21.094], [0.895, 1.058, 24.711], [0.897, 3.497, 24.65], [10.054, 2.015, 20.3], [2.645, 7.449, 24.289], [3.118, 6.931, 20.574], [7.9, 6.302, 24.713], [9.644, 0.725, 22.902], [6.146, 0.731, 22.899], [0.802, 4.933, 20.97], [7.732, 2.745, 18.88], [7.396, 6.996, 14.427], [9.746, 6.564, 14.885], [9.646, 5.98, 22.895], [9.643, 8.702, 22.708], [4.394, 6.304, 24.709], [8.301, 0.889, 17.998], [7.893, 10.116, 23.195], [6.145, 2.206, 24.28], [2.506, 10.299, 19.085], [1.371, 1.386, 19.823], [7.928, 9.882, 21.086], [1.056, 5.963, 17.104], [2.645, 2.207, 24.279], [0.951, 10.048, 21.096], [2.643, 5.983, 22.894], [4.065, 0.974, 17.347], [9.496, 4.802, 18.649], [8.57, 7.987, 15.738], [7.895, 1.057, 24.715], [9.646, 7.449, 24.289], [0.895, 8.744, 24.665], [6.146, 7.451, 24.29], [6.666, 10.459, 18.357], [7.89, 8.742, 24.666], [4.317, 9.89, 21.021], [9.53, 0.726, 14.862], [7.696, 4.498, 17.578], [5.334, 7.679, 16.303], [8.706, 7.357, 12.185], [3.536, 5.657, 15.621], [3.957, 2.927, 15.258], [1.277, 6.425, 15.137], [2.074, 3.367, 16.986], [8.858, 2.138, 16.312], [0.98, 8.172, 19.156], [9.001, 7.375, 19.945], [4.584, 4.665, 21.041], [9.041, 4.307, 13.959], [6.323, 7.614, 20.379], [0.993, 4.528, 14.68], [0.845, 1.29, 17.947], [3.309, 5.453, 18.39], [3.744, 0.342, 15.106], [9.637, 10.113, 18.755], [5.437, 7.004, 14.417]]}, "structure_after_r2SCAN": {"cell_angstrom": [10.5, 10.5, 30.0], "elements": "O Si O O O O Si O O O Si O O O Si O O Si O Si O Si O O O Si O Si Si O Si Si O O O O Si O O O O O Si O O O O O Si Si Si Si O O O O O O O O Si O O Si Si Si O O Si O Si O O Hf O Hf Hf Hf Hf O Hf O Hf Hf O O Hf O Hf O Hf O Hf O O Hf O O O Hf O Hf O O O O O O O O O O Hf O O O O O O O O O O O Hf Hf Hf O Hf O O Hf O O O O Hf O Hf O Hf O O O Po Po O O O O Po Ba O O O O Ba Ba O O O Ba O Po", "tags": "01010000100110100100010101110100001000111101111011010101101111101001001111221122122112121211222211111221222112212122211112221221111212111222212111111111111111111111", "positions_angstrom": [[2.121, 7.28, 5.285], [7.053, 8.797, 9.793], [10.264, 1.556, 8.02], [3.523, 8.793, 16.944], [2.691, 8.242, 7.775], [8.355, 8.876, 6.84], [4.831, 10.38, 6.169], [0.05, 10.174, 6.06], [7.06, 0.372, 12.304], [6.27, 8.581, 8.408], [0.687, 0.964, 6.797], [2.569, 9.171, 11.369], [1.153, 2.526, 10.139], [10.127, 7.461, 5.656], [1.865, 7.726, 11.413], [0.096, 8.623, 8.072], [5.405, 4.219, 6.435], [5.717, 4.956, 10.102], [1.073, 3.748, 7.625], [0.381, 2.865, 8.78], [3.674, 9.359, 5.591], [8.41, 3.58, 10.353], [3.021, 3.514, 5.762], [8.105, 7.522, 9.945], [0.8, 4.905, 5.302], [5.04, 4.208, 14.561], [1.514, 0.077, 15.87], [5.884, 9.734, 12.409], [0.868, 6.426, 5.869], [6.846, 3.783, 9.916], [1.425, 3.586, 6.05], [3.498, 0.993, 8.392], [4.831, 1.484, 5.695], [4.603, 10.494, 7.762], [7.815, 10.236, 9.832], [6.742, 6.724, 6.678], [9.913, 8.779, 6.61], [4.023, 2.496, 7.994], [3.436, 0.727, 9.953], [2.124, 3.986, 12.029], [9.442, 9.972, 11.799], [8.517, 2.064, 10.971], [6.857, 8.356, 6.922], [4.29, 4.549, 10.714], [2.821, 6.534, 11.975], [9.512, 3.69, 9.194], [6.393, 6.031, 11.144], [1.055, 6.288, 7.488], [3.373, 4.974, 11.976], [7.965, 6.479, 11.195], [1.317, 7.613, 8.378], [9.646, 8.612, 12.714], [0.813, 2.128, 5.647], [0.547, 7.878, 12.326], [2.126, 0.716, 7.539], [4.488, 0.087, 12.326], [2.17, 1.246, 12.157], [6.137, 9.443, 5.926], [9.231, 10.04, 16.687], [1.424, 7.28, 9.929], [3.141, 0.182, 11.441], [10.507, 2.677, 12.719], [4.326, 4.83, 13.247], [5.452, 5.758, 7.049], [8.265, 0.475, 11.222], [3.242, 7.932, 6.257], [4.287, 6.706, 6.442], [6.031, 8.805, 11.063], [4.372, 2.923, 6.451], [5.309, 5.519, 8.655], [1.288, 2.597, 11.801], [8.721, 4.994, 11.248], [6.19, 2.138, 20.343], [7.244, 3.642, 20.928], [3.82, 3.595, 23.131], [5.571, 5.009, 23.617], [5.79, 0.424, 19.348], [10.807, 3.979, 21.011], [5.57, 10.256, 23.63], [7.325, 6.121, 23.337], [3.866, 8.957, 20.949], [10.819, 3.591, 23.135], [2.07, 5.006, 23.617], [3.885, 5.016, 20.705], [3.209, 3.118, 20.081], [3.82, 0.869, 23.334], [11.249, 6.894, 18.678], [5.569, 8.882, 25.102], [2.084, 9.804, 17.839], [9.066, 3.633, 25.09], [10.753, 9.219, 21.047], [11.167, 8.361, 17.314], [10.821, 2.34, 24.719], [3.82, 8.843, 23.147], [5.567, 3.637, 25.088], [2.071, 10.254, 23.63], [9.603, 9.076, 14.246], [5.378, 8.686, 19.271], [6.595, 4.741, 14.531], [4.305, 7.345, 18.256], [7.423, 5.132, 19.373], [9.072, 5.007, 23.62], [2.07, 6.441, 25.148], [5.923, 8.993, 13.813], [5.571, 1.198, 25.147], [7.317, 3.596, 23.133], [7.318, 8.844, 23.147], [9.402, 6.625, 17.699], [9.028, 4.657, 21.521], [2.071, 1.196, 25.149], [2.073, 3.635, 25.088], [10.969, 2.09, 20.582], [3.821, 7.588, 24.726], [4.092, 7.018, 20.795], [9.076, 6.44, 25.151], [10.82, 0.864, 23.339], [7.322, 0.869, 23.337], [1.933, 5.076, 21.441], [8.722, 2.838, 19.398], [8.054, 6.885, 15.324], [10.77, 6.788, 15.086], [10.822, 6.119, 23.333], [10.818, 8.84, 23.146], [5.57, 6.442, 25.146], [9.369, 0.972, 18.698], [9.069, 10.254, 23.632], [7.321, 2.344, 24.718], [3.597, 10.468, 19.479], [2.284, 1.433, 20.067], [9.107, 10.034, 21.485], [2.263, 6.15, 17.378], [3.821, 2.345, 24.716], [2.088, 10.142, 21.489], [3.819, 6.121, 23.332], [5.285, 1.187, 17.658], [10.667, 4.833, 19.086], [9.553, 7.982, 16.091], [9.071, 1.195, 25.152], [10.822, 7.587, 24.726], [2.071, 8.882, 25.102], [7.322, 7.59, 24.728], [7.742, 10.523, 18.983], [9.066, 8.881, 25.104], [5.472, 10.028, 21.449], [10.211, 0.768, 15.409], [8.812, 4.563, 18.093], [5.847, 7.274, 16.911], [8.538, 7.369, 12.448], [4.436, 5.283, 15.668], [4.738, 2.711, 14.894], [2.249, 6.163, 15.402], [3.558, 3.311, 17.372], [9.738, 2.07, 16.946], [2.34, 8.163, 19.282], [10.248, 7.477, 20.324], [5.719, 4.832, 21.476], [9.602, 4.684, 14.0], [7.419, 7.837, 20.743], [1.539, 4.371, 15.302], [1.986, 1.382, 18.131], [4.316, 5.363, 18.821], [4.676, 0.225, 15.446], [10.873, 10.22, 19.246], [6.104, 6.853, 15.006]]}, "run_times": ["melt and quench of 2 cells with the learned potential PET-MAD, 64 runs (164 atoms): 2,503 to 6,316 s each on 4 vCPUs (AMD EPYC, Intel Xeon).", "r²SCAN relaxation, 127 runs (164 atoms): 469 to 2,619 s each on 16 vCPUs (AMD EPYC, Intel Xeon).", "HSE06 single point, 4 runs (164 atoms): 750 to 1,124 s each on 16 vCPUs (AMD EPYC, Intel Xeon)."]}